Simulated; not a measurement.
{"property": "hyperfine couplings of a paramagnetic defect, as ESR and ENDOR would see them", "host": "rutile TiO₂", "formula": "TiO2", "defect": "Ag on a site of Ti", "symbol": "Ag_Ti", "charge": -2, "spin_S": "1/2", "method": "Every coupling is calculated by DFT, and not measured, in the plane-wave PAW program VASP 6.6.1 (a patched build), with the tensors as in Szász, Hornos, Marsman and Gali (Phys. Rev. B 88, 075202). Each is under its method's name: the screened hybrid HSE06; DD-PBE0, an unscreened hybrid with a share of 1/ε∞ = 0.143 of exact exchange (with ε∞ from r²SCAN in our DFT code); the meta-GGA r²SCAN; or the GGA PBEsol. With less exact exchange a trapped carrier tends to spread further. The cell has 144 sites, on r²SCAN's lattice from our DFT code, with the Γ point alone, a cutoff of 400 eV and the PAW files Ag_sv_GW, O and Ti_sv. The starting structure and the spin came from an earlier search over sites, shapes and spins, in r²SCAN and HSE06 in our DFT code. HSE06 relaxed it at that spin, aiming at forces under 0.05 eV/Å. Each method was then made self-consistent at that one structure and spin, from HSE06's orbitals. The contact term includes VASP's perturbative term for the core's polarisation at Ag, O and Ti, which VASP finds with a GGA's potential in every method. The calculation is scalar-relativistic, with no spin–orbit coupling, and so has no g shift and no orbital term. It has no vibrations either. Nuclear spins, moments and abundances are from EasySpin's table, after Stone (IAEA INDC(NDS)-0658 and 0650).", "lab_check": "For transition-metal guests' own nuclei, the method missed its check against 28 measured couplings: HSE06's median error in a coupling's size was 39%, with 8 within 30%. DD-PBE0's was 39%, r²SCAN's 51% and PBEsol's 48%. Even the 16 d³ and d⁵ ions of V to Fe, which have little orbital moment, were all too small in size in HSE06, by 30 to 57%. The 5 d⁷ and d⁸ ions of Co, Ni and Cu, whose orbital term is left out, were all too large, by 15 to 216%. For nuclei other than transition-metal guests' own, the method passed its check against 73 measured couplings of 45 centres: HSE06's median error in a coupling's size was 7%, with 65 within 30%. DD-PBE0's was 7%, r²SCAN's 10% and PBEsol's 19%. HSE06's median error in 16 measured quadrupole couplings' sizes was 8%, and 58 of 71 centres had the point group of their source's model. Signs weren't checked, and many of the measured values were read from abstracts or from others' tables. Another 8 measured centres have no finished calculation.", "known_error": "In tests in HSE06 on a few centres, the largest coupling of the atom with the most spin changed by up to 7% in a cell twice as large (5 centres, in SiC, AlN, Si₃N₄ and HfO₂), by up to 3% with a higher cutoff and finer grids (9 centres), and by under 1% when relaxed further (10). In the first two of those tests, weaker couplings changed by up to 11% and 6%. All of those were at the Γ point. For five more centres in smaller cells of InGaZnO₄, In₂O₃ and ZnO, three of them at a mean-value point, the higher cutoff and finer grids changed none by over 4%. In narrower gaps the spin reaches further, and the errors are larger: for Se⁺ in Si, in PBEsol, 512 sites on a mesh changed the nearest Si's coupling by about 20%, and a weaker one by over a factor of two. Each PAW file was tested on a few small radicals or free ions, against all-electron X2C in PySCF in the same functional, with the coupling's operator by our own code. Each isotope below has VASP's error in a for the worst test with s-like spin, and for the worst with pure p or d spin, whose a comes from polarisation alone, where there was such a test. Those errors are percentages of the all-electron HSE06 value, and a positive one lies on the side away from zero. With p or d spin, much of r²SCAN's and PBEsol's difference from HSE06 in a is this error in the core's treatment, so b and the atoms' spins compare the functionals more fairly. The field gradients weren't tested in that way. Quadrupole couplings of B, Zn, Ga, Ge and In may be somewhat off. Searching 47 defects again, with three times the random moves, found a state that was over 0.1 eV lower at 5 of their 154 stable charges (3%), all in oxides.", "definitions": "Couplings are for H = S·A·I, with the state's whole spin S, and include the sign of the isotope's magnetic moment. The isotropic part a is the contact term. The axial part b is half of the dipolar principal value of largest size, so an axial tensor has a + 2b along its axis and a − b across it. At g = 2, 28.0 MHz splits a line by 1 mT. Vzz is the electric field gradient's principal value of largest size, and η is |Vxx − Vyy|/|Vzz|. In the methods other than HSE06, b and Vzz are from the principal values whose axes lie nearest to HSE06's. An atom's spin is the net spin, in electrons, of all the space that is nearer to it than to any other atom, so a vacancy's is shared among its neighbours. The parts by angular momentum are those within its PAW sphere, which misses much of a diffuse orbital and can take in some of a neighbour's. Places are in Å from the defect's middle. They and the axes are in the Cartesian frame of the primitive cell below. A small v is a vacancy.", "notes": ["Spin lies in the d shell of Ag. Except in high-spin d⁵ and octahedral d³, the missing orbital term can change its couplings by up to a factor of three, or even their sign."], "structure_in_HSE06": {"in_words": "One Ag lies on a 6-fold site of Ti, with 6 O at 2.10 to 2.30 Å.", "atoms_as_element_x_y_z_spin": ["Ag 0.00 0.00 0.00 0.54", "O -0.93 0.93 1.64 0.13", "O 0.93 -0.93 -1.64 0.13", "O -1.50 -1.50 0.00 0.05", "O 1.50 1.50 0.00 0.05", "O -1.02 1.03 -1.78 0.02", "O 1.03 -1.02 1.78 0.02"]}, "spin_on_all_atoms_by_element": {"HSE06": {"Ag": 0.54, "O": 0.42, "Ti": 0.04}, "DD-PBE0": {"Ag": 0.49, "O": 0.45, "Ti": 0.06}, "r²SCAN": {"Ag": 0.47, "O": 0.48, "Ti": 0.05}, "PBEsol": {"Ag": 0.41, "O": 0.51, "Ti": 0.08}}, "isotopes": {"¹⁰⁷Ag": {"I": "1/2", "γ/2π_MHz/T": -1.731, "natural_abundance_percent": 51.839, "tests_on_radicals": {"with pure d spin": {"all_electron_a_in_HSE06_MHz": 108, "VASP's_error_percent": {"HSE06": 2}}, "with s-like spin": {"all_electron_a_in_HSE06_MHz": -1759, "VASP's_error_percent": {"HSE06": 1, "r²SCAN": 1, "PBEsol": 0}}, "VASP's_error_in_b_in_HSE06_percent": 1}}, "¹⁷O": {"I": "5/2", "γ/2π_MHz/T": -5.774, "Q_barn": -0.0256, "natural_abundance_percent": 0.038, "tests_on_radicals": {"with s-like spin": {"all_electron_a_in_HSE06_MHz": -275, "VASP's_error_percent": {"HSE06": 3, "r²SCAN": 15, "PBEsol": 6}}, "with pure p spin": {"all_electron_a_in_HSE06_MHz": -58.8, "VASP's_error_percent": {"HSE06": 5, "r²SCAN": 69, "PBEsol": 19}}, "VASP's_error_in_b_in_HSE06_percent": 2}}, "⁴⁷Ti": {"I": "5/2", "γ/2π_MHz/T": -2.404, "Q_barn": 0.302, "natural_abundance_percent": 7.44, "tests_on_radicals": {"with pure d spin": {"all_electron_a_in_HSE06_MHz": 54.8, "VASP's_error_percent": {"HSE06": 21, "r²SCAN": -7}}, "with s-like spin": {"all_electron_a_in_HSE06_MHz": -40.1, "VASP's_error_percent": {"HSE06": -18, "r²SCAN": 28, "PBEsol": -20}}, "VASP's_error_in_b_in_HSE06_percent": 6}}}, "about_the_shells": "No symmetry was imposed on the runs. The approximate point group has those of the crystal's operations that keep the nearby atoms within 0.07 Å (0.2 Å in a flexible network, if its bonds match), and the main spins and their couplings within 15%, in HSE06 or on a mesh if one was run. Spins and tensors are averaged over it, since the supercell and its k-point often have less symmetry than the defect. Where they split like nuclei by more than that, the group found is too low. A shell is the nuclei of one element that lie about as far from the defect's middle and whose principal values match within about 5% of the largest, by symmetry or by chance. Its values are their mean, and its place, neighbours and axis are those of one of them. Only the defect's own atoms, those with the most spin and the most strongly coupled are given, and none that lies nearly as close to the defect's image in the next cell. The values are for one frozen structure, whose spin can be gathered on fewer atoms than ESR finds. A real centre that hops or tunnels between like distortions shows their average, and one on another of the host's sites may differ.", "approximate_point_group": "C2h", "shells": [{"nucleus": "¹⁰⁷Ag", "count": 1, "role": "the defect's own and the one with the most spin in HSE06", "place_Å": "0.00 0.00 0.00", "neighbours": "6 O at 2.10 to 2.30 Å", "spin_on_each_atom": {"HSE06": 0.539, "DD-PBE0": 0.492, "r²SCAN": 0.47, "PBEsol": 0.412}, "spin_in_its_sphere_in_HSE06": {"s": -0.002, "p": -0.004, "d": 0.552}, "isotropic_a_MHz": {"HSE06": 86.1, "DD-PBE0": 67.6, "r²SCAN": 73.7, "PBEsol": 36.1}, "core's_part_of_a_in_HSE06_MHz": 21.6, "axial_b_MHz": {"HSE06": -33.6, "DD-PBE0": -31.5, "r²SCAN": -30.0, "PBEsol": -27.4}, "principal_values_in_HSE06_MHz": [148, 91.7, 18.9]}, {"nucleus": "¹⁷O", "count": 2, "place_Å": "-0.93 0.93 1.64", "from_the_nearest_atom_with_the_most_spin_Å": 2.1, "neighbours": "2 Ti at 1.87 to 1.92 Å and 1 Ag at 2.10 Å", "spin_on_each_atom": {"HSE06": 0.132, "DD-PBE0": 0.138, "r²SCAN": 0.142, "PBEsol": 0.14}, "spin_in_its_sphere_in_HSE06": {"s": 0.007, "p": 0.113}, "isotropic_a_MHz": {"HSE06": -55.3, "DD-PBE0": -49.0, "r²SCAN": -56.7, "PBEsol": -39.7}, "core's_part_of_a_in_HSE06_MHz": 18.4, "axial_b_MHz": {"HSE06": -21.6, "DD-PBE0": -22.1, "r²SCAN": -22.8, "PBEsol": -21.5}, "principal_values_in_HSE06_MHz": [-98.4, -34.3, -33.1], "axis_of_b_in_HSE06": "-0.39 0.39 0.83", "quadrupole_coupling_eQVzz/h_MHz": {"HSE06": -3.58, "DD-PBE0": -3.78, "r²SCAN": -3.77, "PBEsol": -4.05}, "η_in_HSE06": 0.76}, {"nucleus": "¹⁷O", "count": 2, "place_Å": "-1.50 -1.50 0.00", "from_the_nearest_atom_with_the_most_spin_Å": 2.12, "neighbours": "2 Ti at 1.85 Å and 1 Ag at 2.12 Å", "spin_on_each_atom": {"HSE06": 0.045, "DD-PBE0": 0.044, "r²SCAN": 0.044, "PBEsol": 0.039}, "spin_in_its_sphere_in_HSE06": {"s": 0.005, "p": 0.037}, "isotropic_a_MHz": {"HSE06": -42.1, "DD-PBE0": -36.6, "r²SCAN": -35.8, "PBEsol": -27.4}, "core's_part_of_a_in_HSE06_MHz": 5.61, "axial_b_MHz": {"HSE06": -7.29, "DD-PBE0": -6.94, "r²SCAN": -6.88, "PBEsol": -5.85}, "principal_values_in_HSE06_MHz": [-56.6, -35.0, -34.5], "axis_of_b_in_HSE06": "0.71 0.71 0.00", "quadrupole_coupling_eQVzz/h_MHz": {"HSE06": -2.62, "DD-PBE0": -2.69, "r²SCAN": -2.63, "PBEsol": -2.77}, "η_in_HSE06": 0.39}, {"nucleus": "¹⁷O", "count": 2, "place_Å": "1.03 -1.02 1.78", "from_the_nearest_atom_with_the_most_spin_Å": 2.3, "neighbours": "2 Ti at 1.81 to 1.85 Å and 1 Ag at 2.30 Å", "spin_on_each_atom": {"HSE06": 0.016, "DD-PBE0": 0.021, "r²SCAN": 0.025, "PBEsol": 0.032}, "spin_in_its_sphere_in_HSE06": {"p": 0.016}, "isotropic_a_MHz": {"HSE06": -2.41, "DD-PBE0": -2.82, "r²SCAN": -4.81, "PBEsol": -3.61}, "core's_part_of_a_in_HSE06_MHz": 2.74, "axial_b_MHz": {"HSE06": -3.46, "DD-PBE0": -4.18, "r²SCAN": -4.77, "PBEsol": -5.47}, "principal_values_in_HSE06_MHz": [-9.32, 1.11, 0.98], "axis_of_b_in_HSE06": "0.36 -0.36 0.86", "quadrupole_coupling_eQVzz/h_MHz": {"HSE06": 1.13, "DD-PBE0": 1.06, "r²SCAN": 1.03, "PBEsol": 0.96}, "η_in_HSE06": 0.93}, {"nucleus": "⁴⁷Ti", "count": 2, "place_Å": "-2.24 2.25 1.46", "from_the_nearest_atom_with_the_most_spin_Å": 3.49, "neighbours": "6 O at 1.87 to 2.05 Å", "spin_on_each_atom": {"HSE06": 0.011, "DD-PBE0": 0.014, "r²SCAN": 0.014, "PBEsol": 0.019}, "spin_in_its_sphere_in_HSE06": {"p": 0.001, "d": 0.011}, "isotropic_a_MHz": {"HSE06": -0.13, "DD-PBE0": -0.1, "r²SCAN": -0.4, "PBEsol": 0.12}, "core's_part_of_a_in_HSE06_MHz": 0.61, "axial_b_MHz": {"HSE06": -0.39, "DD-PBE0": -0.44, "r²SCAN": -0.46, "PBEsol": -0.51}, "principal_values_in_HSE06_MHz": [-0.91, 0.57, -0.04], "axis_of_b_in_HSE06": "0.61 -0.61 0.51", "quadrupole_coupling_eQVzz/h_MHz": {"HSE06": -14.7, "DD-PBE0": -14.3, "r²SCAN": -14.2, "PBEsol": -13.2}, "η_in_HSE06": 0.82}, {"nucleus": "⁴⁷Ti", "count": 2, "place_Å": "0.05 -0.05 2.95", "from_the_nearest_atom_with_the_most_spin_Å": 2.95, "neighbours": "6 O at 1.81 to 2.03 Å", "spin_on_each_atom": {"HSE06": -0.007, "DD-PBE0": -0.006, "r²SCAN": -0.007, "PBEsol": -0.005}, "spin_in_its_sphere_in_HSE06": {"d": -0.007}, "isotropic_a_MHz": {"HSE06": 0.69, "DD-PBE0": 0.68, "r²SCAN": 1.33, "PBEsol": 0.77}, "core's_part_of_a_in_HSE06_MHz": -0.39, "axial_b_MHz": {"HSE06": 0.06, "DD-PBE0": 0.07, "r²SCAN": 0.08, "PBEsol": 0.09}, "principal_values_in_HSE06_MHz": [0.82, 0.69, 0.57], "quadrupole_coupling_eQVzz/h_MHz": {"HSE06": 29.8, "DD-PBE0": 29.4, "r²SCAN": 29.0, "PBEsol": 28.6}, "η_in_HSE06": 0.75}, {"nucleus": "⁴⁷Ti", "count": 4, "place_Å": "-2.30 -2.32 1.46", "from_the_nearest_atom_with_the_most_spin_Å": 3.58, "neighbours": "6 O at 1.85 to 2.00 Å", "spin_on_each_atom": {"HSE06": 0.007, "DD-PBE0": 0.008, "r²SCAN": 0.007, "PBEsol": 0.009}, "spin_in_its_sphere_in_HSE06": {"d": 0.007}, "isotropic_a_MHz": {"HSE06": 0.27, "DD-PBE0": 0.34, "r²SCAN": 0.08, "PBEsol": 0.44}, "core's_part_of_a_in_HSE06_MHz": 0.39, "axial_b_MHz": {"HSE06": -0.22, "DD-PBE0": -0.23, "r²SCAN": -0.23, "PBEsol": -0.23}, "principal_values_in_HSE06_MHz": [0.71, 0.27, -0.18], "quadrupole_coupling_eQVzz/h_MHz": {"HSE06": -31.1, "DD-PBE0": -30.3, "r²SCAN": -30.3, "PBEsol": -28.8}, "η_in_HSE06": 0.27}], "agreement_between_methods": {"about": "Each is against HSE06. The overlap is 1 − Σ|s − s′|/Σ(|s| + |s′|) over all atoms, and is 1 where their spins are the same. The counts and the mean are over the shells above that have a principal value of 5 MHz or more in HSE06, and the mean is of the changes' sizes, in the principal value whose axis lies nearest to that of HSE06's largest.", "DD-PBE0": {"overlap_of_the_atoms'_spins": 0.95, "shells_with_the_same_sign_of_a": "4 of 4", "same_strongest_shell": true, "mean_change_in_the_largest_principal_value_percent": 13}, "r²SCAN": {"overlap_of_the_atoms'_spins": 0.93, "shells_with_the_same_sign_of_a": "4 of 4", "same_strongest_shell": true, "mean_change_in_the_largest_principal_value_percent": 22}, "PBEsol": {"overlap_of_the_atoms'_spins": 0.86, "shells_with_the_same_sign_of_a": "4 of 4", "same_strongest_shell": false, "mean_change_in_the_largest_principal_value_percent": 38}}, "host_crystal": {"space_group": "P4_2/mnm", "primitive_cell_Å": ["0.0000 0.0000 2.9532", "4.5962 0.0000 0.0000", "0.0000 4.5962 0.0000"], "supercell_matrix": [[3, 0, 2], [-3, 2, 0], [-3, 0, 2]], "nearest_image_Å": 12.8}, "run_times": ["a rough start in PBEsol or PBEsol+U, an HSE06 relaxation, and the couplings in HSE06 and then in the three other methods, in VASP (144 atoms): 12,375 s on 16 vCPUs (AMD EPYC)."]}